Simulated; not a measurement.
{"formula": "BaLaCoO4", "space_group": "P2_12_12_1", "property": "electric field gradients and quadrupole couplings", "method": {"name": "r²SCAN+U (U = 2.3 eV on Co)", "program": "dft", "known_error": "In our tests on 74 crystals, none a known magnet or with a U, 83 quadrupole couplings lay typically 10% from the measured ones, but small ones can be far off, and in four salts with nearly degenerate d orbitals Fe's Mössbauer splittings were mostly 1.6 to 3 times too large."}, "notes": ["The gradients are for atoms at rest. Vzz is the tensor's principal value of largest size. A coupling is the size of eQVzz/h, for the isotope's tabulated quadrupole moment Q (Stone, IAEA, INDC(NDS)-0833, 2021). A site's number counts its element's sites in the structure's order.", "The gradients are those of the magnetic state, whose order, uneven filling of the orbitals or slight distortion can give a site a gradient or an asymmetry that the structure's symmetry forbids. Where it makes a site's atoms differ, the largest is given. An NQR line leaves out the hyperfine field of that order, which would split it.", "The remaining notes are on the crystal's structure and ground state.", "In our tests on oxides, the gap in r²SCAN with a U missed measured ones by 0.5 eV on average, and was about as often too wide as too narrow.", "r²SCAN+U can choose the wrong magnetic order, or give one to a crystal that really has none."], "caution": "The crystal's structure or ground state is in some doubt; see the notes after the results.", "structure": {"cell": {"a": 5.89, "b": 7.097, "c": 10.14}, "sites": [["Ba", "4a", 0.0038, 0.0834, 0.4219], ["La", "4a", 0.0106, 0.2476, 0.7991], ["Co", "4a", 0.0083, 0.5441, 0.4169], ["O", "4a", 0.0059, 0.9032, 0.9244], ["O", "4a", 0.1777, 0.7482, 0.4735], ["O", "4a", 0.2406, 0.451, 0.3029], ["O", "4a", 0.2399, 0.9783, 0.1824]], "relaxed_in": "r²SCAN+U (U = 2.3 eV on Co)", "starting_structure": "a guess, made by putting other elements into another crystal's structure, and relaxing or resizing it with learned potentials"}, "values": {"sites": {"Ba": {"Vzz_1e21_V_per_m2": 10.4, "asymmetry": 0.74, "isotope": "137Ba", "quadrupole_coupling_size_MHz": 59.2, "highest_NQR_line_MHz": 32.2}, "La": {"Vzz_1e21_V_per_m2": 7.41, "asymmetry": 0.6, "isotope": "139La", "quadrupole_coupling_size_MHz": 36.9, "highest_NQR_line_MHz": 7.61}, "Co": {"Vzz_1e21_V_per_m2": -8.7, "asymmetry": 0.65, "Vzz_axis": "at 72° to its shortest bond (to O)", "isotope": "59Co", "quadrupole_coupling_size_MHz": 88.4, "highest_NQR_line_MHz": 18.1}, "O1": {"Vzz_1e21_V_per_m2": 3.83, "asymmetry": 0.48, "isotope": "17O", "quadrupole_coupling_size_MHz": 2.37, "highest_NQR_line_MHz": 0.682}, "O2": {"Vzz_1e21_V_per_m2": 3.82, "asymmetry": 0.45, "isotope": "17O", "quadrupole_coupling_size_MHz": 2.36, "highest_NQR_line_MHz": 0.684}, "O3": {"Vzz_1e21_V_per_m2": 2.6, "asymmetry": 0.38, "isotope": "17O", "quadrupole_coupling_size_MHz": 1.61, "highest_NQR_line_MHz": 0.47}, "O4": {"Vzz_1e21_V_per_m2": 2.63, "asymmetry": 0.66, "isotope": "17O", "quadrupole_coupling_size_MHz": 1.63, "highest_NQR_line_MHz": 0.457}}}, "ground_state": {"method": "r²SCAN+U", "program": "dft", "energy_above_hull_meV_per_atom": 0, "magnetic_order": "antiferromagnetic"}, "notes_on_the_results": {"notes": ["By Löwdin's projections, Co's d orbitals hold 6.98 electrons, and dxy + dx²−y² − (dxz + dyz)/2 − dz² is −0.52, with z along the axis of Vzz. These counts move charge from anions to cations, so they compare only between sites with like neighbours, and to about 0.03 electron. A positive imbalance makes Vzz more positive, but uneven p orbitals, which aren't counted, often outweigh it.", "The remaining notes are on the crystal's structure and ground state.", "The electrons with a U may settle in several states, and this is the lowest that a search found in this cell."]}, "run_times": {"this_property": ["r²SCAN+U single point with electric field gradients (28 atoms, 90 k-points, spin-polarised): 3.5 min on 16 vCPUs (Intel Xeon).", "r²SCAN+U single point (28 atoms, 90 k-points, spin-polarised): 2.3 min on 16 vCPUs (Intel Xeon).", "Together these used 92 vCPU-minutes."]}}